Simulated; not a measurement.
{"material": "amorphous Ti₀.₈Hf₀.₂O₂ on monolayer MoS₂", "family": "amorphous insulators on monolayer channels", "design": {"channel": "MoS2", "host": "Ti", "guest": "Hf", "share": 0.2, "nitrogen": 0}, "what": "one periodic stack of amorphous Ti₀.₈Hf₀.₂O₂ and monolayer MoS₂, with two interfaces", "formula": "Hf8Mo12Ti32H8O84S24", "method": "A stack is periodic, with one perfect trigonal prismatic sheet of 12 formula units between the two faces of a film of the insulator. The film was melted and quenched alone by the learned potential PET-MAD, with every mass set to 25 u, and four hydrogens on each face, which extra anions balance (two H₂O in an oxide). Restraints kept it within 21 Å, the anions apart, and each hydrogen on an anion near its face. That potential, with D3's dispersion, laid the sheet on the film and set the stack's height. Then r²SCAN+rVV10 relaxed its atoms for up to about eight steps at Γ, and r²SCAN at one other k-point lined up the sheet and the film's middle by the potentials at their atoms. The insulator's edges are medians over 6 cells of the glass alone, which PET-MAD quenched and r²SCAN relaxed. They are from PBE0 with 1/ε∞ of exact exchange, in one snapshot of PET-MAD's zero-point and 300 K vibrations. The sheet is cut from the 2H crystal, as r²SCAN+rVV10 relaxes that. Its edges are the free sheet's in HSE06, each moved as spin–orbit coupling moves r²SCAN's. The code is our DFT code, but for the crystal, the spin–orbit shifts and the glass's ε∞, which are VASP's.", "check_against_measurements": {"summary": "This method failed its check, against 20 barriers for holes by photoemission on MoS₂ and WS₂ of one or more layers. A change of insulator was 1.31 eV off (root mean square), where 0.5 was allowed and predicting no change gives 1.28. The values were 1.0 eV off, and the worst, one each of TiO₂ and ZnO, 2.5 eV. Three changes of channel on silica were 0.95 eV off, against 0.57. Six conduction edges by internal photoemission were from 0.4 eV too low to 1.4 eV too high. These figures are from before hydrogen was tethered to the anions in the melt. The channel's gap, which the barrier for electrons subtracts, is unchecked, as are the density, the permittivity and the bonds.", "properties": {}}, "caveats": ["The barriers rest on the dipoles of the film's faces, which the potential and the assumed amount of hydrogen set, and the standard errors leave that out. The potential feels no long-range field, and nothing keeps a film unpolarised. So a stack's barriers are for the film's middle, between faces whose own can differ by 2 eV. An insulator that is grown on a sheet may meet it quite differently, and its screening of the sheet's gap isn't included.", "A stack has a gap if r²SCAN gives it over 0.3 eV at its one k-point. The others are averaged in, and the mean is unsound if they are the majority.", "By our own rule, a cell is partly crystallised if its cations' strongest Bragg peak is over half a perfect crystal's. Glassy ones have 0.15 to 0.4 of it, and some lie between.", "The hybrid's gaps of these glasses can miss those of real films by about 2 eV either way. Silica's is 9.9 eV against a measured 8.9 (Afanas'ev and Stesmans, 2000).", "The quick quench leaves defects in some films, such as molecules of water, or silicon with under four anions."], "against_photoemission": "This very pair wasn't compared. In the check's TiO₂ on monolayer MoS₂, the barrier for holes is within 0.1 eV of one group's measured value. In the check's TiO₂ on multilayer MoS₂, the barrier for holes is 2.49 eV above one group's measured value. Those two groups' measurements conflict by about 2.5 eV, once the calculated change with thickness is allowed for. This design may miss by another amount.", "this_stack": {"electron_barrier_ev": 0.711, "hole_barrier_ev": 2.006, "r2scan_gap_at_one_k_point_ev": 1.859}, "mean_of_all_stacks": {"electron_barrier_ev": 0.654, "hole_barrier_ev": 2.063, "percent_with_a_gap": 100.0}, "partly_crystallised": false, "strongest_bragg_peak_of_the_cations": 0.257, "closest_pair_across_without_hydrogen": {"atoms": "S–O", "angstrom": 2.93}, "hydrogens_on_no_anion": 0, "oxygens_with_two_or_more_hydrogens": 0, "quench_ps": 14.4, "structure_from_learned_potential": {"lattice_angstrom": [[11.0, 0.0, 0.0], [-5.5, 9.526, 0.0], [0.0, 0.0, 24.774]], "sites_fractional": [["Mo", 0.1595, 0.6645, 0.0537], ["S", 0.8267, 0.3318, 0.9905], ["S", 0.8265, 0.3311, 0.1161], ["Mo", 0.3265, 0.9974, 0.0532], ["S", 0.9931, 0.6644, 0.991], ["S", 0.993, 0.6646, 0.1164], ["Mo", 0.1601, 0.164, 0.0526], ["S", 0.8264, 0.8301, 0.9909], ["S", 0.8266, 0.8314, 0.1163], ["Mo", 0.3255, 0.4975, 0.0538], ["S", 0.9926, 0.1638, 0.9902], ["S", 0.9927, 0.1628, 0.1147], ["Mo", 0.4921, 0.8307, 0.0541], ["S", 0.1601, 0.4985, 0.9907], ["S", 0.1589, 0.4978, 0.1164], ["Mo", 0.4928, 0.3311, 0.053], ["S", 0.1593, 0.9964, 0.9903], ["S", 0.1599, 0.9981, 0.1159], ["Mo", 0.6593, 0.6642, 0.0538], ["S", 0.3268, 0.3323, 0.9903], ["S", 0.326, 0.3304, 0.1158], ["Mo", 0.8258, 0.9962, 0.053], ["S", 0.491, 0.6643, 0.9919], ["S", 0.4922, 0.6641, 0.1168], ["Mo", 0.6597, 0.1645, 0.053], ["S", 0.3264, 0.8303, 0.9909], ["S", 0.3258, 0.8315, 0.1166], ["Mo", 0.827, 0.4979, 0.0536], ["S", 0.4929, 0.1645, 0.9902], ["S", 0.4932, 0.166, 0.1153], ["Mo", 0.9927, 0.8304, 0.0536], ["S", 0.6605, 0.4975, 0.9913], ["S", 0.6593, 0.497, 0.1162], ["Mo", 0.993, 0.3312, 0.0532], ["S", 0.6587, 0.9962, 0.9908], ["S", 0.6602, 0.9984, 0.116], ["Ti", 0.0381, 0.3578, 0.7197], ["O", 0.8739, 0.3392, 0.6009], ["O", 0.3846, 0.6913, 0.7974], ["Ti", 0.3679, 0.2909, 0.4523], ["Ti", 0.7795, 0.996, 0.7167], ["O", 0.4758, 0.0725, 0.2308], ["Ti", 0.6679, 0.4731, 0.787], ["Ti", 0.8494, 0.8126, 0.6524], ["O", 0.196, 0.2824, 0.3099], ["O", 0.5501, 0.3749, 0.511], ["Ti", 0.0436, 0.8867, 0.534], ["O", 0.4348, 0.4605, 0.411], ["Ti", 0.0794, 0.0406, 0.7647], ["O", 0.5321, 0.9818, 0.459], ["O", 0.6862, 0.2363, 0.3087], ["O", 0.682, 0.5002, 0.7139], ["Ti", 0.6718, 0.3393, 0.4671], ["O", 0.1048, 0.257, 0.5969], ["O", 0.288, 0.2109, 0.6474], ["O", 0.1791, 0.3254, 0.4423], ["O", 0.0282, 0.2889, 0.2247], ["O", 0.0359, 0.8646, 0.3907], ["O", 0.4129, 0.0241, 0.833], ["O", 0.5424, 0.3084, 0.412], ["O", 0.7604, 0.9425, 0.4614], ["O", 0.4623, 0.4158, 0.6035], ["O", 0.164, 0.8188, 0.5241], ["O", 0.1727, 0.4384, 0.7723], ["O", 0.4172, 0.8286, 0.7192], ["O", 0.9662, 0.0629, 0.3836], ["O", 0.0728, 0.8798, 0.7855], ["O", 0.6709, 0.2846, 0.6624], ["O", 0.7764, 0.5874, 0.3759], ["O", 0.6963, 0.2383, 0.5212], ["O", 0.7103, 0.8003, 0.7095], ["Hf", 0.1359, 0.3452, 0.5222], ["Ti", 0.9257, 0.6607, 0.4184], ["O", 0.6756, 0.035, 0.7693], ["O", 0.6598, 0.9956, 0.3569], ["Ti", 0.5076, 0.6428, 0.84], ["O", 0.3759, 0.7567, 0.3411], ["O", 0.3597, 0.471, 0.8492], ["O", 0.0325, 0.601, 0.5982], ["O", 0.8205, 0.5768, 0.8276], ["Ti", 0.2845, 0.633, 0.731], ["O", 0.6766, 0.6465, 0.6344], ["O", 0.3921, 0.4208, 0.7249], ["Ti", 0.6984, 0.2075, 0.7245], ["Hf", 0.5655, 0.8127, 0.5008], ["O", 0.1611, 0.0371, 0.581], ["O", 0.0459, 0.9586, 0.6932], ["Ti", 0.923, 0.9348, 0.4396], ["O", 0.0444, 0.0295, 0.4899], ["O", 0.2197, 0.5025, 0.3561], ["O", 0.4889, 0.0861, 0.7312], ["O", 0.4949, 0.7444, 0.4248], ["O", 0.3666, 0.7712, 0.5181], ["Ti", 0.9189, 0.4715, 0.5476], ["Ti", 0.2219, 0.9749, 0.3671], ["O", 0.6608, 0.2927, 0.7834], ["Ti", 0.1734, 0.6472, 0.3355], ["O", 0.1281, 0.1944, 0.8213], ["Ti", 0.4141, 0.9396, 0.6611], ["Ti", 0.1204, 0.2298, 0.3792], ["Ti", 0.4471, 0.167, 0.7886], ["O", 0.9274, 0.6989, 0.6827], ["O", 0.5168, 0.3392, 0.2927], ["O", 0.2794, 0.8791, 0.4193], ["Ti", 0.4857, 0.914, 0.3857], ["O", 0.1503, 0.6805, 0.7393], ["O", 0.2748, 0.0857, 0.2992], ["Ti", 0.0972, 0.8091, 0.7203], ["O", 0.6683, 0.999, 0.5479], ["O", 0.105, 0.5449, 0.2755], ["O", 0.6273, 0.0223, 0.6631], ["O", 0.5991, 0.6643, 0.5276], ["Ti", 0.49, 0.1631, 0.2936], ["O", 0.9021, 0.0143, 0.7683], ["Ti", 0.0994, 0.374, 0.2886], ["Hf", 0.4822, 0.9114, 0.794], ["O", 0.8415, 0.4999, 0.4734], ["Hf", 0.2894, 0.4059, 0.6483], ["Ti", 0.2238, 0.654, 0.5692], ["O", 0.899, 0.4191, 0.7216], ["O", 0.8597, 0.1914, 0.7043], ["O", 0.5611, 0.8463, 0.8588], ["O", 0.9023, 0.7685, 0.475], ["O", 0.7686, 0.5027, 0.5797], ["O", 0.4268, 0.618, 0.6763], ["O", 0.2488, 0.153, 0.3997], ["O", 0.9677, 0.2771, 0.341], ["Ti", 0.7739, 0.1859, 0.3544], ["Ti", 0.0891, 0.1079, 0.6385], ["O", 0.3297, 0.7821, 0.62], ["Ti", 0.6194, 0.5367, 0.5667], ["O", 0.1135, 0.2368, 0.6999], ["O", 0.2747, 0.5173, 0.575], ["O", 0.7525, 0.232, 0.4236], ["Hf", 0.839, 0.4909, 0.6592], ["Hf", 0.6813, 0.1541, 0.6004], ["O", 0.9299, 0.2151, 0.5048], ["O", 0.1607, 0.4899, 0.6734], ["O", 0.2934, 0.2901, 0.5194], ["Ti", 0.3396, 0.9264, 0.4876], ["O", 0.3635, 0.1018, 0.497], ["O", 0.877, 0.9976, 0.6458], ["Ti", 0.4097, 0.6075, 0.3725], ["O", 0.5999, 0.614, 0.7834], ["O", 0.0845, 0.5029, 0.5139], ["O", 0.4834, 0.3474, 0.8157], ["O", 0.908, 0.813, 0.5841], ["O", 0.2509, 0.9249, 0.6827], ["Hf", 0.5775, 0.4652, 0.3547], ["O", 0.634, 0.6674, 0.8931], ["O", 0.2817, 0.1583, 0.7663], ["O", 0.4366, 0.0404, 0.3535], ["O", 0.0468, 0.6141, 0.3887], ["Ti", 0.7576, 0.1141, 0.4835], ["Ti", 0.3068, 0.3489, 0.7906], ["O", 0.4695, 0.0892, 0.6], ["Hf", 0.3707, 0.1987, 0.5744], ["Ti", 0.5756, 0.6068, 0.7034], ["O", 0.1776, 0.8226, 0.3123], ["O", 0.5303, 0.6071, 0.3255], ["H", 0.2514, 0.161, 0.2972], ["H", 0.2144, 0.8616, 0.2773], ["H", 0.0255, 0.2043, 0.2131], ["H", 0.5515, 0.0655, 0.2147], ["H", 0.6429, 0.8999, 0.8808], ["H", 0.8936, 0.6737, 0.8238], ["H", 0.0589, 0.2161, 0.8345], ["H", 0.6482, 0.5951, 0.9086]]}, "structure_after_r2scan": {"lattice_angstrom": [[11.0, 0.0, 0.0], [-5.5, 9.526, 0.0], [0.0, 0.0, 24.774]], "sites_fractional": [["Mo", 0.1327, 0.6638, 0.0486], ["S", 0.7995, 0.3312, 0.9855], ["S", 0.7995, 0.3302, 0.1119], ["Mo", 0.2993, 0.997, 0.0484], ["S", 0.9656, 0.6638, 0.9858], ["S", 0.9663, 0.664, 0.1119], ["Mo", 0.1332, 0.1637, 0.0482], ["S", 0.7999, 0.8308, 0.9862], ["S", 0.7993, 0.8306, 0.112], ["Mo", 0.2986, 0.4969, 0.0487], ["S", 0.9658, 0.1636, 0.9854], ["S", 0.9659, 0.1627, 0.1107], ["Mo", 0.4651, 0.8302, 0.0488], ["S", 0.1325, 0.4972, 0.9854], ["S", 0.1322, 0.4972, 0.1117], ["Mo", 0.4657, 0.3305, 0.0487], ["S", 0.1325, 0.9966, 0.9853], ["S", 0.1334, 0.9977, 0.1116], ["Mo", 0.6325, 0.6639, 0.0489], ["S", 0.2997, 0.3309, 0.9854], ["S", 0.2988, 0.3302, 0.1117], ["Mo", 0.7991, 0.9966, 0.0486], ["S", 0.4651, 0.6636, 0.9861], ["S", 0.4651, 0.6636, 0.1119], ["Mo", 0.6329, 0.1644, 0.0484], ["S", 0.2991, 0.8301, 0.9854], ["S", 0.2989, 0.8306, 0.1117], ["Mo", 0.7993, 0.497, 0.0491], ["S", 0.4661, 0.1643, 0.9853], ["S", 0.4658, 0.1641, 0.1112], ["Mo", 0.9662, 0.8308, 0.049], ["S", 0.6328, 0.4967, 0.9865], ["S", 0.6323, 0.497, 0.112], ["Mo", 0.9659, 0.3307, 0.0486], ["S", 0.6323, 0.997, 0.9857], ["S", 0.6323, 0.9973, 0.1116], ["Ti", 0.0435, 0.3587, 0.72], ["O", 0.8807, 0.3401, 0.6056], ["O", 0.3888, 0.6901, 0.7976], ["Ti", 0.3889, 0.2884, 0.4534], ["Ti", 0.7826, 0.9952, 0.7173], ["O", 0.4973, 0.0735, 0.2351], ["Ti", 0.6678, 0.4666, 0.791], ["Ti", 0.8543, 0.8113, 0.6544], ["O", 0.2107, 0.2848, 0.3117], ["O", 0.563, 0.3783, 0.5103], ["Ti", 0.0483, 0.883, 0.5354], ["O", 0.4391, 0.4539, 0.4118], ["Ti", 0.0809, 0.0374, 0.7663], ["O", 0.5424, 0.9832, 0.4606], ["O", 0.698, 0.246, 0.3148], ["O", 0.6857, 0.4965, 0.718], ["Ti", 0.6895, 0.343, 0.4678], ["O", 0.1165, 0.2575, 0.5974], ["O", 0.2933, 0.2083, 0.6494], ["O", 0.1666, 0.3279, 0.4421], ["O", 0.05, 0.2944, 0.2233], ["O", 0.0479, 0.865, 0.3933], ["O", 0.4151, 0.0232, 0.8339], ["O", 0.558, 0.3083, 0.4126], ["O", 0.7699, 0.9441, 0.4641], ["O", 0.466, 0.4112, 0.6031], ["O", 0.1723, 0.8196, 0.525], ["O", 0.1779, 0.4377, 0.7724], ["O", 0.4239, 0.8295, 0.7203], ["O", 0.9762, 0.0624, 0.3853], ["O", 0.0745, 0.8766, 0.787], ["O", 0.6735, 0.2828, 0.6649], ["O", 0.7873, 0.5896, 0.3778], ["O", 0.7079, 0.2422, 0.5236], ["O", 0.7151, 0.7986, 0.71], ["Hf", 0.1453, 0.3467, 0.5225], ["Ti", 0.9393, 0.6636, 0.4193], ["O", 0.6772, 0.0324, 0.7703], ["O", 0.6704, 0.9982, 0.3584], ["Ti", 0.5096, 0.6416, 0.8416], ["O", 0.3869, 0.7577, 0.3429], ["O", 0.3614, 0.4674, 0.8493], ["O", 0.04, 0.6034, 0.5998], ["O", 0.8095, 0.5695, 0.8383], ["Ti", 0.2926, 0.6346, 0.7302], ["O", 0.6832, 0.6389, 0.6369], ["O", 0.3957, 0.4193, 0.7256], ["Ti", 0.7019, 0.2058, 0.7271], ["Hf", 0.5743, 0.8133, 0.5032], ["O", 0.1671, 0.0358, 0.5823], ["O", 0.049, 0.9569, 0.6946], ["Ti", 0.9325, 0.9349, 0.441], ["O", 0.0526, 0.0289, 0.4918], ["O", 0.2316, 0.5033, 0.3559], ["O", 0.4919, 0.0853, 0.7321], ["O", 0.5041, 0.745, 0.4273], ["O", 0.376, 0.7732, 0.5205], ["Ti", 0.9268, 0.4706, 0.5511], ["Ti", 0.2349, 0.977, 0.3686], ["O", 0.6653, 0.2895, 0.7862], ["Ti", 0.1843, 0.6466, 0.3361], ["O", 0.1282, 0.1931, 0.8224], ["Ti", 0.4182, 0.9406, 0.6626], ["Ti", 0.1303, 0.2314, 0.3805], ["Ti", 0.4478, 0.1644, 0.7894], ["O", 0.9313, 0.6979, 0.6847], ["O", 0.5255, 0.3408, 0.2944], ["O", 0.2903, 0.8785, 0.4209], ["Ti", 0.4968, 0.915, 0.3874], ["O", 0.1568, 0.6806, 0.7399], ["O", 0.2855, 0.0879, 0.3012], ["Ti", 0.101, 0.8074, 0.722], ["O", 0.6736, 0.9991, 0.5502], ["O", 0.1174, 0.5461, 0.2762], ["O", 0.6323, 0.0217, 0.6647], ["O", 0.6076, 0.6645, 0.5296], ["Ti", 0.5013, 0.1657, 0.2954], ["O", 0.9044, 0.0127, 0.7691], ["Ti", 0.1138, 0.3745, 0.288], ["Hf", 0.4846, 0.9096, 0.7957], ["O", 0.856, 0.5039, 0.4756], ["Hf", 0.2955, 0.4045, 0.649], ["Ti", 0.2308, 0.6531, 0.5706], ["O", 0.9052, 0.421, 0.7229], ["O", 0.8636, 0.1914, 0.7067], ["O", 0.5636, 0.845, 0.8599], ["O", 0.9101, 0.7683, 0.4767], ["O", 0.7736, 0.4982, 0.5814], ["O", 0.4352, 0.618, 0.6764], ["O", 0.2596, 0.1537, 0.4023], ["O", 0.9785, 0.2753, 0.3393], ["Ti", 0.7867, 0.1885, 0.3561], ["Ti", 0.0956, 0.1066, 0.6396], ["O", 0.3315, 0.781, 0.6225], ["Ti", 0.6263, 0.5346, 0.5679], ["O", 0.1183, 0.2373, 0.7003], ["O", 0.2844, 0.5183, 0.5758], ["O", 0.769, 0.2335, 0.4264], ["Hf", 0.8392, 0.4892, 0.6619], ["Hf", 0.6875, 0.155, 0.6024], ["O", 0.9371, 0.2137, 0.5112], ["O", 0.168, 0.4908, 0.6736], ["O", 0.3022, 0.2892, 0.5173], ["Ti", 0.3496, 0.9266, 0.4891], ["O", 0.3747, 0.1032, 0.498], ["O", 0.8822, 0.9971, 0.6474], ["Ti", 0.4201, 0.6086, 0.3742], ["O", 0.6021, 0.6115, 0.7856], ["O", 0.092, 0.5035, 0.5166], ["O", 0.4854, 0.3449, 0.8163], ["O", 0.9135, 0.8103, 0.5858], ["O", 0.2557, 0.926, 0.6851], ["Hf", 0.5882, 0.4664, 0.3563], ["O", 0.6387, 0.664, 0.8929], ["O", 0.2818, 0.156, 0.7678], ["O", 0.4448, 0.0408, 0.3551], ["O", 0.0564, 0.6122, 0.3894], ["Ti", 0.7681, 0.1136, 0.4864], ["Ti", 0.3049, 0.3478, 0.7913], ["O", 0.4754, 0.0895, 0.6013], ["Hf", 0.3739, 0.1964, 0.5758], ["Ti", 0.5808, 0.6043, 0.7058], ["O", 0.1882, 0.824, 0.3143], ["O", 0.5429, 0.6096, 0.3282], ["H", 0.262, 0.1637, 0.2993], ["H", 0.2228, 0.8624, 0.2788], ["H", 0.0388, 0.2117, 0.2055], ["H", 0.5507, 0.1008, 0.202], ["H", 0.646, 0.8985, 0.8818], ["H", 0.8911, 0.6613, 0.8328], ["H", 0.0574, 0.2123, 0.836], ["H", 0.694, 0.6182, 0.889]]}, "definitions": "The barrier for holes is the channel's valence edge less the insulator's, and that for electrons is the insulator's conduction edge less the channel's. By our own rule, the glass's valence edge passes over one filled level for every 20 anions, which in oxides usually puts it 0.2 to 0.7 eV under the highest, and with nitrogen can put it further. Its conduction edge passes over up to as many empty levels that are spread over fewer than ten atoms.", "run_times": ["r²SCAN and HSE06 on the channel in our DFT code, 2 runs (3 to 12 atoms): 8 to 30 s each on 16 vCPUs (AMD EPYC, Intel Xeon).", "melt, quench and vibrations of the glass with PET-MAD, 6 runs (105 atoms): 1,801 to 2,863 s each on 4 vCPUs (AMD EPYC).", "r²SCAN relaxation of the glass in our DFT code, 6 runs (105 atoms): 238 to 705 s each on 16 vCPUs (AMD EPYC, Intel Xeon).", "levels of the glass in our DFT code, once with HSE06 and twice with dielectric-dependent PBE0, 6 runs (105 atoms): 349 to 1,155 s each on 16 vCPUs (AMD EPYC, Intel Xeon).", "melt and quench of the film with PET-MAD, 16 runs (132 atoms): 1,575 to 3,360 s each on 4 vCPUs (AMD EPYC).", "relaxation of the sheet on the film with PET-MAD and D3, 16 runs (168 atoms): 433 to 799 s each on 4 vCPUs (AMD EPYC).", "r²SCAN+rVV10 relaxation of the stack in our DFT code, 16 runs (168 atoms): 80 to 182 s each on 16 vCPUs (AMD EPYC, Intel Xeon)."]}